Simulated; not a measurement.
{"material": "P4₂/mnm TaO₂(100) on Pm-3n Mo₃Ge(110)", "family": "joints between two conductors", "design": {"substrate": "Mo3Ge", "film": "TaO2", "fit": 1}, "method": "One abrupt interface between two stoichiometric slabs in vacuum, at 0 K, with the film strained to the substrate. Indices are on the axes of each space group's standard setting. Each crystal was relaxed beforehand in r²SCAN+rVV10 in VASP. The learned potential PET-MAD ranked its faces and endings, and with D3 chose the arrangement, and but for magnetic metals and some other magnets set the film's thinning and inner displacements and each slab's far face, which DFT holds as they are. r²SCAN+rVV10 in our DFT code (PAW, 480 eV, dipole correction) relaxed up to 6 Å on each side of the interface, and the same atoms of each slab alone, for up to three pairs of endings. The values are those of the pair with the highest work of separation less the cost of its two cuts, which is the potential's less what the bare slabs gain in DFT.", "check_against_measurements": {"summary": "The works were compared with published values for 30 pairs. The 6 pairs of solid elements, whose values rest on estimated surface energies, were 0.27 J/m² off (root mean square), but the 24 of a metal on a carbide, nitride or boride, mostly measured as liquid drops and then raised by 28% (the median by which the solid metals' calculated surface energies exceed their liquids' measured surface tensions), were 1.3 J/m² too high on average, and their differences hardly beat predicting none (1.15 against 1.26 J/m²). The work functions of 41 faces, nearly all of elements, were 0.31 eV off, and 0.11 eV too low on average. Works between other compounds, and the distance, are unchecked. About a fifth of the library was added after this comparison: most of its magnets, ordered alloys and semimetals, every crystal of over 24 atoms, and those with Pr, Nd or a noble gas.", "properties": {"work of separation": {"bar": "missed, with an error in a change of 1.18 J/m², against a bar of 0.45 and 1.44 for predicting no change", "least_change_taken_as_resolved": "1.45 J/m²"}, "contact potential": {"bar": "missed, with an error in a change of 0.41 eV, against a bar of 0.30 and 0.82 for predicting no change", "least_change_taken_as_resolved": "0.45 eV"}}}, "warnings": ["Nothing tests how far the two crystals would react in time, or whether this interface could be grown. Other faces, endings or oxygen contents can give very different values."], "caution": "Some of these results are doubtful; see the notes after them.", "substrate": {"formula": "Mo3Ge", "space_group": "Pm-3n", "lattice_lengths_A": [4.932, 4.932, 4.932], "face": "(110)", "cells_in_the_ending": 1, "outer_planes_before_relaxing": "Mo₂, Mo₂ at 0.9 Å, Mo₂ at 1.7 Å, Ge₂ at 2.6 Å", "on_the_relaxed_bare_face": "each element's outermost atom lies at a depth of 0.0 Å for Mo and 2.5 Å for Ge", "bare_work_function_eV": 3.96}, "film": {"formula": "TaO2", "space_group": "P4_2/mnm", "lattice_lengths_A": [4.948, 4.948, 2.853], "face": "(100)", "cells_in_the_ending": 1, "outer_planes_before_relaxing": "O, Ta at 1.1 Å, O at 2.1 Å, O at 2.5 Å", "on_the_relaxed_bare_face": "each element's outermost atom lies at a depth of 0.0 Å for O and 1.4 Å for Ta", "note": "The lattice lengths are the unstrained crystal's, and the bare levels the strained film's.", "bare_work_function_eV": 4.65}, "fit": "5 cells of TaO₂(100) on 2 of Mo₃Ge(110), with [010] along [001], in 68.8 Å² and 139 atoms; the film is strained by −0.3% and −2.2% in the plane and +1.5% along its normal", "values": {"work_of_separation_J_per_m2": 2.51, "shortest_distance_across_A": 2.03, "contact_potential_eV": 0.69}, "standard_errors": {}, "definitions": {"work_of_separation_J_per_m2": "The energy to part the interface into two relaxed slabs, with the film still strained.", "shortest_distance_across_A": "The shortest distance between an atom of the substrate and one of the film.", "contact_potential_eV": "The film's work function less the substrate's, on the bare faces that join."}, "search": ["the learned potential PET-MAD, with D3's dispersion, relaxed 30 placings of 3 pairs of endings, and has a work of separation of 2.43 J/m² for this one", "Mo₃Ge ends, before relaxing and in one cell of its face, in Mo₂, Mo₂ at 0.9 Å, Mo₂ at 1.7 Å, Ge₂ at 2.6 Å", "TaO₂ ends, before relaxing and in one cell of its face, in O, Ta at 1.1 Å, O at 2.1 Å, O at 2.5 Å"], "other_endings": ["in the same DFT with Mo₃Ge ending in Ge, Mo₂ at 0.9 Å, Mo₂ at 1.7 Å, Mo₂ at 2.6 Å (the cut goes through a plane of Ge₂, and leaves it partly filled, with Ge), which ranks 1.08 J/m² behind: contact potential +0.05 eV and work of separation 1.43 J/m², with a bare work function of 4.60 eV for Mo₃Ge and O–Ge nearest across (its joined cell's furthest atom, of O, moved 0.67 Å; less sure, for a rearranged bare slab)", "in the same DFT with Mo₃Ge ending in Ge₂, Mo₂ at 0.9 Å, Mo₂ at 1.7 Å, Mo₂ at 2.6 Å, which ranks 1.57 J/m² behind: contact potential +0.00 eV and work of separation 0.96 J/m², with a bare work function of 4.65 eV for Mo₃Ge and O–Ge nearest across (its joined cell's furthest atom, of Ta, moved 0.97 Å; less sure, for a rearranged bare slab)"], "bonding": "shortest distance across 2.03 Å (O–Mo, the film's atom first); contacts within 1.17 times their covalent radii and 0.7 Å of both atoms' shortest: O–Mo 11.6 per nm² at 2.03–2.37 Å, Ta–Mo 11.6 per nm² at 2.56–3.26 Å", "structure": {"cell_A": [[4.932, 0.0, 0.0], [0.0, 13.949, 0.0], [0.0, 0.0, 40.32]], "symbols": "Ge Ge Mo Mo Mo Mo Mo Mo Ge Ge Mo Mo Mo Mo Mo Mo Ge Ge Mo Mo Mo Mo Mo Mo Ge Ge Mo Mo Mo Mo Mo Mo Ge Ge Mo Mo Mo Mo Mo Mo Ge Ge Mo Mo Mo Mo Mo Mo Ge Ge Mo Mo Mo Mo Mo Mo Ge Ge Mo Mo Mo Mo Mo Mo O Ta O O Ta O O Ta O O Ta O O Ta O O Ta O O Ta O O Ta O O Ta O O Ta O O Ta O O Ta O O Ta O O Ta O O Ta O O Ta O O Ta O O Ta O O Ta O O Ta O O Ta O O Ta O O Ta O O Ta O O Ta O", "substrate_atoms": 64, "positions_from_the_learned_potential_A": [[0.01, 13.92, 7.1], [2.47, 3.52, 7.1], [2.47, 6.22, 7.86], [0.0, 4.24, 7.85], [1.24, 1.75, 8.77], [3.7, 1.74, 8.77], [2.47, 4.42, 9.59], [0.0, 6.04, 9.58], [0.0, 3.49, 10.46], [2.47, 0.0, 10.46], [2.47, 2.61, 11.32], [0.0, 0.88, 11.31], [1.23, 5.23, 12.19], [3.7, 5.23, 12.19], [2.47, 0.87, 13.06], [0.0, 2.62, 13.06], [0.0, 0.0, 13.93], [2.47, 3.49, 13.93], [2.47, 6.09, 14.79], [0.0, 4.37, 14.79], [1.23, 1.74, 15.66], [3.69, 1.74, 15.67], [2.48, 4.35, 16.52], [4.93, 6.12, 16.53], [4.93, 3.46, 17.34], [2.47, 0.02, 17.38], [2.42, 2.58, 18.31], [0.04, 0.9, 18.33], [1.21, 5.28, 18.97], [3.64, 5.17, 19.04], [2.5, 0.71, 19.99], [4.91, 2.87, 19.94], [0.01, 6.94, 7.1], [2.47, 10.49, 7.1], [2.47, 13.2, 7.86], [0.0, 11.22, 7.85], [1.24, 8.72, 8.77], [3.7, 8.72, 8.77], [2.47, 11.4, 9.59], [0.0, 13.01, 9.58], [0.0, 10.46, 10.46], [2.47, 6.98, 10.46], [2.47, 9.58, 11.32], [0.0, 7.86, 11.31], [1.23, 12.21, 12.19], [3.7, 12.21, 12.19], [2.47, 7.85, 13.06], [0.0, 9.59, 13.06], [0.0, 6.97, 13.93], [2.47, 10.46, 13.93], [2.46, 13.07, 14.8], [4.93, 11.35, 14.79], [1.23, 8.71, 15.67], [3.69, 8.71, 15.65], [2.47, 11.34, 16.55], [4.93, 13.1, 16.56], [4.93, 10.48, 17.3], [2.49, 7.01, 17.39], [2.47, 9.55, 18.33], [4.93, 7.86, 18.28], [1.19, 12.2, 19.05], [3.7, 12.27, 19.14], [2.25, 7.71, 20.03], [0.04, 9.8, 19.78], [0.11, 1.54, 33.22], [4.63, 0.14, 31.94], [3.32, 1.53, 31.24], [1.01, 0.14, 30.57], [2.19, 1.53, 29.53], [3.37, 0.13, 28.56], [0.87, 1.53, 28.09], [4.68, 0.14, 27.04], [3.47, 1.56, 26.1], [1.1, 0.09, 25.51], [2.2, 1.46, 24.62], [3.23, 0.15, 23.76], [0.91, 1.41, 23.01], [0.27, 0.18, 21.35], [3.69, 1.59, 21.4], [0.11, 4.33, 33.22], [4.63, 2.93, 31.94], [3.32, 4.32, 31.24], [1.01, 2.92, 30.57], [2.19, 4.32, 29.53], [3.37, 2.92, 28.56], [0.87, 4.32, 28.09], [4.68, 2.93, 27.04], [3.47, 4.29, 26.13], [1.01, 2.93, 25.45], [2.21, 4.41, 24.63], [3.19, 2.94, 23.68], [0.98, 4.41, 22.96], [4.79, 2.91, 22.48], [3.88, 4.31, 21.17], [0.11, 7.12, 33.22], [4.63, 5.72, 31.94], [3.32, 7.11, 31.24], [1.01, 5.71, 30.57], [2.19, 7.11, 29.53], [3.37, 5.71, 28.56], [0.87, 7.11, 28.09], [4.68, 5.72, 27.04], [3.5, 7.1, 26.1], [1.11, 5.77, 25.53], [2.28, 7.28, 24.51], [3.29, 5.71, 23.83], [1.1, 7.01, 22.95], [0.37, 5.71, 21.45], [3.76, 6.96, 21.38], [0.11, 9.9, 33.22], [4.63, 8.51, 31.94], [3.32, 9.9, 31.24], [1.01, 8.5, 30.57], [2.19, 9.9, 29.53], [3.37, 8.5, 28.56], [0.87, 9.9, 28.09], [4.68, 8.51, 27.04], [3.51, 9.91, 26.07], [1.08, 8.51, 25.56], [2.24, 9.92, 24.5], [3.51, 8.51, 23.65], [0.87, 10.0, 23.05], [4.92, 8.46, 22.02], [3.56, 9.77, 21.38], [0.11, 12.69, 33.22], [4.63, 11.3, 31.94], [3.32, 12.69, 31.24], [1.01, 11.29, 30.57], [2.19, 12.69, 29.53], [3.37, 11.29, 28.56], [0.87, 12.69, 28.09], [4.68, 11.3, 27.04], [3.51, 12.69, 26.04], [1.07, 11.32, 25.55], [2.21, 12.56, 24.45], [3.41, 11.32, 23.51], [0.98, 12.73, 22.81], [4.71, 11.39, 21.88], [3.55, 12.85, 21.2]], "relaxed_positions_A": [[0.01, 13.92, 7.1], [2.47, 3.52, 7.1], [2.47, 6.22, 7.86], [0.0, 4.24, 7.85], [1.24, 1.75, 8.77], [3.7, 1.74, 8.77], [2.47, 4.42, 9.59], [0.0, 6.04, 9.58], [0.0, 3.49, 10.46], [2.47, 0.0, 10.46], [2.47, 2.61, 11.32], [0.0, 0.88, 11.31], [1.23, 5.23, 12.19], [3.7, 5.23, 12.19], [2.47, 0.87, 13.06], [0.0, 2.62, 13.06], [0.0, 0.0, 13.93], [2.47, 3.49, 13.93], [2.47, 6.09, 14.81], [0.0, 4.37, 14.8], [1.23, 1.74, 15.66], [3.71, 1.74, 15.66], [2.47, 4.34, 16.52], [4.93, 6.14, 16.53], [4.91, 3.47, 17.35], [2.47, 0.02, 17.4], [2.41, 2.59, 18.33], [0.03, 0.9, 18.33], [1.23, 5.25, 18.97], [3.64, 5.16, 19.1], [2.52, 0.72, 20.02], [4.92, 2.84, 19.95], [0.01, 6.94, 7.1], [2.47, 10.49, 7.1], [2.47, 13.2, 7.86], [0.0, 11.22, 7.85], [1.24, 8.72, 8.77], [3.7, 8.72, 8.77], [2.47, 11.4, 9.59], [0.0, 13.01, 9.58], [0.0, 10.46, 10.46], [2.47, 6.98, 10.46], [2.47, 9.58, 11.32], [0.0, 7.86, 11.31], [1.23, 12.21, 12.19], [3.7, 12.21, 12.19], [2.47, 7.85, 13.06], [0.0, 9.59, 13.06], [0.0, 6.97, 13.93], [2.47, 10.46, 13.93], [2.47, 13.07, 14.81], [4.93, 11.35, 14.79], [1.24, 8.71, 15.68], [3.7, 8.71, 15.68], [2.47, 11.33, 16.55], [4.93, 13.1, 16.55], [4.93, 10.48, 17.36], [2.5, 7.0, 17.44], [2.45, 9.56, 18.34], [4.96, 7.85, 18.33], [1.18, 12.26, 19.09], [3.68, 12.29, 19.12], [2.36, 7.8, 20.08], [-0.0, 9.75, 19.84], [0.09, 1.55, 33.28], [4.6, 0.16, 32.0], [3.3, 1.55, 31.3], [0.98, 0.15, 30.63], [2.17, 1.55, 29.6], [3.35, 0.15, 28.63], [0.84, 1.55, 28.16], [4.65, 0.16, 27.1], [3.48, 1.57, 26.11], [1.1, 0.11, 25.56], [2.18, 1.45, 24.67], [3.16, 0.16, 23.76], [0.84, 1.47, 23.09], [0.27, 0.22, 21.43], [3.64, 1.61, 21.46], [0.09, 4.34, 33.28], [4.6, 2.95, 32.0], [3.3, 4.34, 31.3], [0.98, 2.94, 30.63], [2.17, 4.34, 29.6], [3.35, 2.94, 28.63], [0.84, 4.34, 28.16], [4.65, 2.95, 27.1], [3.47, 4.32, 26.14], [1.04, 2.96, 25.49], [2.2, 4.47, 24.68], [3.11, 2.96, 23.74], [0.93, 4.44, 23.04], [4.72, 2.97, 22.5], [3.86, 4.36, 21.16], [0.09, 7.13, 33.28], [4.6, 5.74, 32.0], [3.3, 7.13, 31.3], [0.98, 5.73, 30.63], [2.17, 7.13, 29.6], [3.35, 5.73, 28.63], [0.84, 7.13, 28.16], [4.65, 5.74, 27.1], [3.52, 7.12, 26.14], [1.11, 5.79, 25.6], [2.26, 7.32, 24.57], [3.27, 5.73, 23.85], [1.07, 7.02, 23.04], [0.4, 5.75, 21.5], [3.76, 6.98, 21.51], [0.09, 9.92, 33.28], [4.6, 8.53, 32.0], [3.3, 9.92, 31.3], [0.98, 8.52, 30.63], [2.17, 9.92, 29.6], [3.35, 8.52, 28.63], [0.84, 9.92, 28.16], [4.65, 8.53, 27.1], [3.53, 9.94, 26.1], [1.07, 8.53, 25.62], [2.21, 9.93, 24.55], [3.49, 8.55, 23.69], [0.84, 10.03, 23.12], [4.94, 8.49, 22.11], [3.53, 9.76, 21.44], [0.09, 12.71, 33.28], [4.6, 11.32, 32.0], [3.3, 12.71, 31.3], [0.98, 11.31, 30.63], [2.17, 12.71, 29.6], [3.35, 11.31, 28.63], [0.84, 12.71, 28.16], [4.65, 11.32, 27.1], [3.52, 12.71, 26.06], [1.07, 11.33, 25.61], [2.17, 12.56, 24.49], [3.36, 11.34, 23.55], [0.89, 12.77, 22.89], [4.66, 11.41, 21.89], [3.53, 12.89, 21.2]], "largest_force_eV_per_A": 0.05}, "notes_on_the_results": {"warnings": ["Alone, the slab of TaO₂ has rearranged, moving an atom of O by 1.4 Å. Its bare levels are that slab's, and the work is measured against it."]}, "run_times": ["structure search with the learned potential PET-MAD and D3 (139 atoms): 275 s on 16 vCPUs (Intel Xeon).", "r²SCAN+rVV10 relaxation of a slab in our DFT code, 8 runs (64 to 139 atoms): 105 to 1,869 s each on 16 vCPUs (AMD EPYC, Intel Xeon).", "r²SCAN+rVV10 single point of a slab in our DFT code, 7 runs (64 to 139 atoms): 34 to 342 s each on 16 vCPUs (AMD EPYC)."]}